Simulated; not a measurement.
{"formula": "Ra3Fe2O8", "space_group": "R-3m", "property": "relaxed structure and formation energy", "method": {"name": "r²SCAN+U (U = 2.5 eV on Fe)", "program": "dft", "known_error": "On oxides and halides with a U in our tests, it missed measured formation enthalpies by 0.03 eV per atom and volumes by 1% on average."}, "notes": ["DFT took every step of the relaxation. No distortion of lower symmetry was looked for, except any that an order of spins or orbitals brings, so the crystal may be unstable against one.", "The values with spin–orbit coupling rest on a further run, with no atom moved and the spins started along c. All the others leave it out.", "The hull is built from a list of measured and predicted phases of these elements, in the same method. Most of those were relaxed by a learned potential and then loosely by DFT, which in a few left the potential's cell as it was.", "The energies of the metals with a U, and of O₂, F₂ and Cl₂, each have a shift that is fitted to measured formation enthalpies.", "A label such as Ra1 counts that element's sites, in the structure's order.", "The formation energy is relative to bcc Ra, Fe's fitted energy and O₂'s fitted energy.", "Our list of phases has no other structure of this formula, so none was compared.", "Nearly all the compounds of Ra from which the hull is built are copies of like elements' compounds, so a missing competing phase is likelier than usual.", "Radium has no stable isotope, so this crystal is radioactive.", "In our tests on oxides, the gap in r²SCAN with a U missed measured ones by 0.5 eV on average, and was about as often too wide as too narrow.", "r²SCAN+U can choose the wrong magnetic order, or give one to a crystal that really has none."], "caution": "Some of these results are doubtful; see the notes after them.", "structure": {"cell": {"a": 5.754, "c": 22.649}, "sites": [["Ra", "3a", 0, 0, 0], ["Ra", "6c", 0, 0, 0.2078], ["Fe", "6c", 0, 0, 0.4038], ["O", "6c", 0, 0, 0.3267], ["O", "18h", 0.1574, 0.8426, 0.5663]], "relaxed_in": "r²SCAN+U (U = 2.5 eV on Fe)", "before_relaxation": {"source": "a guess, made by putting other elements into another crystal's structure, with its cell estimated from like compounds, by learned potentials and a fit to DFT's volumes", "space_group": "R-3m", "cell": {"a": 5.785, "c": 22.087}, "sites": [["Ra", "3a", 0, 0, 0], ["Ra", "6c", 0, 0, 0.2065], ["Fe", "6c", 0, 0, 0.406], ["O", "6c", 0, 0, 0.3277], ["O", "18h", 0.1608, 0.8392, 0.5654]]}}, "values": {"formation_energy_eV_per_atom": -2.014, "energy_above_hull_meV_per_atom": 99, "band_gap_eV": 0.33, "gap_is_direct": false, "least_direct_gap_eV": 0.54, "density_g_per_cm3": 7.04, "volume_Å3_per_atom": 16.65, "magnetic_order": "antiferromagnetic", "kind_of_order_is_decided_in_this_method": true, "net_moment_μB_per_formula_unit": 0.0, "formation_energy_with_spin_orbit_eV_per_atom": -2.013, "band_gap_with_spin_orbit_eV": 0.32, "dimensions_of_bonding": 3, "is_polar": false, "nearest_neighbours_Å": {"Fe–O": 1.71, "Ra–O": 2.69}, "neighbours": {"Ra1": "12 O (6 at 2.87 and 6 at 3.33 Å) [distorted RaO₁₂ icosahedron]", "Ra2": "10 O (1 at 2.69, 6 at 2.93 and 3 at 3.00 Å)", "Fe": "4 O (3 at 1.71 and 1 at 1.74 Å) [FeO₄ tetrahedron, angles 105 to 113°]", "O1": "1 Fe at 1.74 Å and 4 Ra (1 at 2.69 and 3 at 3.33 Å)", "O2": "1 Fe at 1.71 Å and 4 Ra (1 at 2.87, 2 at 2.93 and 1 at 3.00 Å)"}, "shortest_distances_of_other_pairs_Å": {"Ra–Fe": 3.55, "Ra–Ra": 3.81}, "lowest_mixture_of_other_formulas": [{"formula": "RaFeO3", "space_group": "R3m", "share_of_atoms": 0.769, "formation_energy_eV_per_atom": -2.126, "structure_is_by_analogy": true}, {"formula": "RaO2", "space_group": "I4/mmm", "share_of_atoms": 0.231, "formation_energy_eV_per_atom": -2.065, "structure_is_by_analogy": true}], "energy_above_that_mixture_meV_per_atom": 99}, "notes_on_the_results": {"notes": ["Through its 12 O, Ra1 shares faces with 8 Ra, and edges with 6 Ra and 6 Fe. Through its 10 O, Ra2 shares faces with 7 Ra, edges with 3 Fe, and corners with 6 Ra and 4 Fe. Through its 4 O, Fe shares edges with 6 Ra, and corners with 4 Ra.", "The relaxed crystal is itself among the listed phases, one built by analogy with a form of Ba₃Mn₂O₈.", "Occupations of the d shells' natural orbitals, out of 1 for each spin, with U = 2.5 eV on Fe: Fe, majority 0.99 × 3, 0.65 × 2 and minority 0.40 × 2, 0.37, 0.28 × 2.", "The electrons with a U may settle in several states, and this is the lowest that a search found in this cell.", "The band gap is indirect, from Γ to the zone-boundary point k = (0, 0.5, 1). The least direct gap lies at the zone-boundary point k = (0.5, 0, 0.5). Here k is in the reciprocal axes of the conventional cell."]}, "run_times": {"relaxation_and_ground_state": ["r²SCAN+U single point, 27 runs (13 atoms): from 11 s (25 k-points, spin-polarised, light settings) to 2.2 min (49 k-points, spin-polarised) on 4 vCPUs (Intel Xeon), summing to 30 min.", "r²SCAN+U single point, 11 runs (spin-polarised, light settings): from 16 s (26 atoms, 50 k-points) to 3.4 min (52 atoms, 64 k-points) on 16 vCPUs (Intel Xeon), summing to 10 min.", "r²SCAN+U search for the lowest filling of the orbitals, 3 runs (13 atoms, 16 k-points, spin-polarised, light settings): 15 to 62 s each on 4 vCPUs (Intel Xeon), summing to 2.0 min.", "r²SCAN+U relaxation, 3 runs (13 atoms): from 17 s (196 k-points, 2 steps) to 2.9 min (196 k-points, spin-polarised, 8 steps) on 16 vCPUs (Intel Xeon), summing to 4.0 min.", "r²SCAN+U single point with band energies, 3 runs (13 atoms, 196 k-points, spin-polarised): from 48 s (bands at 19 k-points) to 60 s (bands at 91 k-points) on 16 vCPUs (Intel Xeon), summing to 2.7 min.", "r²SCAN+U single point with band energies (13 atoms, 108 k-points, bands at 9 k-points, spin-polarised): 96 s on 4 vCPUs (Intel Xeon).", "r²SCAN+U+SOC single point with band energies (13 atoms, 108 k-points, bands at 9 k-points): 1.9 min on 16 vCPUs (Intel Xeon).", "Together these used 7.2 vCPU-hours."]}}